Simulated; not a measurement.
{"formula": "DyPtP", "space_group": "P-6m2", "property": "Bader charges", "method": {"name": "r²SCAN, with Bader's analysis of the density", "program": "our DFT code", "known_error": "In our tests on ten compounds of lanthanides with 4f in the core, our DFT code's charge on the lanthanide was 0.03 to 0.08 e higher than VASP's, and no other element's differed by more."}, "notes": ["A Bader charge is not an oxidation state: in a salt it's usually smaller, and in an alloy it also counts how the atoms share the space.", "Our own script averages the atoms' charges, and gives any maximum of the density on a bond between two like atoms of a non-metal or metalloid to those atoms.", "Electrons between the atoms, as in an electride, count as an atom's unless the density has a maximum there.", "The values leave out spin–orbit coupling.", "The remaining notes are on the crystal's structure and ground state.", "Dy is calculated as trivalent, with its 4f electrons held in the core, so their moment and levels are left out. Its PAW file is pslibrary's, regenerated with an added f projector that was set by agreement with VASP.", "The ground state's values with spin–orbit coupling are our DFT code's without it, plus the changes that VASP finds in r²SCAN, since our DFT code can't add it with our PAW files that hold 4f electrons in the core."], "caution": "The crystal's structure or ground state is in some doubt; see the notes after the results.", "values": {"mean_charges_e": {"Dy": 1.79, "Pt": -1.11, "P": -0.68}, "mean_basin_volumes_Å3": {"Dy": 15.4, "Pt": 22.7, "P": 18.6}}, "structure": {"cell": {"a": 4.1, "c": 3.888}, "sites": [["Dy", "1a", 0, 0, 0], ["Pt", "1d", "1/3", "2/3", 0.5], ["P", "1f", "2/3", "1/3", 0.5]], "relaxed_in": "r²SCAN", "starting_structure": "a calculated one from the Materials Project"}, "ground_state": {"method": "r²SCAN", "program": "our DFT code", "energy_above_hull_meV_per_atom": 0, "magnetic_order_without_4f_moments": "none"}, "notes_on_the_results": {"notes": ["The remaining notes are on the crystal's structure and ground state.", "Only estimates put some other structures of this formula higher, so one may still be lower. They rest on stored DFT results in VASP's r²SCAN, shifted by a fit to the scale of our DFT code's r²SCAN. Only the shift depends on structures that a learned potential relaxed."]}, "run_times": {"this_property": ["Our DFT code, r²SCAN single point with Bader charges (3 atoms, 4,352 k-points): 18 s on 4 vCPUs (AMD EPYC)."]}}